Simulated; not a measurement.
{"formula": "GeI2", "space_group": "R-3m", "property": "refractive index and optical absorption", "method": {"name": "r²SCAN+rVV10 by independent particles, moved to HSE06's gap, without excitons, local fields, phonons or spin–orbit coupling", "program": "dft", "known_error": "In our tests on 54 crystals with direct gaps over 1.2 eV, it missed the refractive index measured below the gap by 3% on average, while Abbe numbers were about a quarter too high, and absorption near the edge was often only half the measured."}, "notes": ["Local fields would lower the index and the absorption most for light polarised perpendicular to its layers. In our tests on four layered semiconductors, that index less the one within the layers was 0.2 to 0.6 too high, so a large birefringence may be half the real one, and a small one many times too small or of the wrong sign. If p, d or f levels of I form a band edge, spin–orbit coupling mixes them, which can brighten a weak or forbidden transition, though not one that parity forbids, and can shrink the spread between polarisations.", "The onsets share the error of HSE06's gap. In our tests on 31 oxides and halides of Zn, Cd, Ga, In, Ge, Sn or Sb, HSE06's gap was nearly always narrower than the measured one, by 0.55 eV on average.", "Coordinates of k are in the reciprocal axes of the conventional cell.", "The remaining notes are on the crystal's structure and ground state.", "The gap of a halide in r²SCAN+rVV10 is typically 25 to 35% too narrow, by our tests.", "With spin–orbit coupling a gap in r²SCAN+rVV10 is usually too narrow, so it needn't be nearer the real one than the gap without."], "caution": "Some of these results are doubtful; see the notes after them.", "structure": {"cell": {"a": 4.22, "c": 20.839}, "sites": [["Ge", "3a", 0, 0, 0], ["I", "6c", 0, 0, 0.2494]], "relaxed_in": "r²SCAN+rVV10", "starting_structure": "a calculated one from the Materials Project"}, "values": {"refractive_index_at_long_wavelengths": 2.77, "electronic_permittivity": 7.65, "refractive_index_at_589_nm": 3.08, "refractive_index_at_589_nm_by_polarisation": {"across c": 3.15, "along c": 2.93}, "birefringence_at_long_wavelengths": 0.136, "birefringence_at_589_nm": 0.221, "abbe_number": null, "onset_of_direct_absorption_at_1_per_μm_eV": 2.81, "onset_above_band_gap_eV": 0.22, "onset_of_direct_absorption_at_10_per_μm_eV": 3.06, "direct_absorption_at_589_nm_per_μm": 0, "efficiency_of_an_ideal_solar_cell_0.5_μm_thick_by_direct_absorption_percent": 7.4}, "ground_state": {"method": "r²SCAN+rVV10", "program": "dft", "energy_above_hull_meV_per_atom": 0, "magnetic_order": "none"}, "notes_on_the_results": {"notes": ["Every transition is moved up by 0.40 eV, which makes the least direct gap 2.63 eV, as in HSE06. The band gap in HSE06 is 2.59 eV, and without phonons nothing is absorbed between the two.", "The transition across r²SCAN+rVV10's least direct gap, at the zone-boundary point k = (0, 0, 1.5), is weak: its Kane energy 2|p|²/m is 0.85 eV, as a mean over polarisations (0.00 across c and 2.5 along c). The first transition at that point whose mean Kane energy is 1 eV or more lies 0.51 eV higher.", "Some polarisation reaches 1 per μm at 2.66 eV, and at 2.89 eV all of them do, a spread of 0.23 eV. By axis, it is first reached at 2.89 eV across c and 2.66 eV along c.", "Up to 10 eV, the mean ε₂, smoothed by 0.1 eV, has peaks of 18 at 4.2 eV, 19 at 4.8 eV and 4.8 at 9.0 eV.", "The mean index rises by 0.3188 from 656 to 486 nm, for an Abbe number of 6.5, which doesn't count, since the crystal absorbs at or near those wavelengths.", "Sunlight (AM1.5G) offers 5.2 mA/cm² above the band gap of 2.59 eV, of which a film 500 nm thick on a mirror, with no reflection at its front, absorbs 3.5. With only the radiative loss of a perfect absorber with that gap, a film's efficiency would be 7.4%.", "Spin–orbit coupling, which is left out, narrows the least direct gap by 0.18 eV, and may move the onsets by as much.", "The remaining notes are on the crystal's structure and ground state.", "The crystal's relaxation began in space group P-3m1 with 9 atoms in the primitive cell, and ended within 0.03 Å of the higher symmetry of space group R-3m."]}, "run_times": {"this_property": ["HSE06 single point with band energies (3 atoms, 108 k-points, bands at 4 k-points): 12 s on 16 vCPUs (AMD EPYC).", "r²SCAN+rVV10 single point with independent-particle optics (3 atoms, 196 k-points, 43 bands, k·p interpolation between the k-points): 21 s on 4 vCPUs (AMD EPYC).", "r²SCAN+rVV10 single point with independent-particle optics (3 atoms, 196 k-points, 1 k-point for the optics, 7 empty bands): 10 s on 4 vCPUs (AMD EPYC).", "Together these used 5.3 vCPU-minutes."]}}